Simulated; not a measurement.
{"formula": "BaSrY4Cu2O10", "space_group": "Pmc2_1", "property": "electric field gradients and quadrupole couplings", "method": {"name": "r²SCAN+U (U = 3 eV on Cu)", "program": "dft", "known_error": "In our tests on 74 crystals, none a known magnet or with a U, 83 quadrupole couplings lay typically 10% from the measured ones, but small ones can be far off, and in four salts with nearly degenerate d orbitals Fe's Mössbauer splittings were mostly 1.6 to 3 times too large."}, "notes": ["The gradients are for atoms at rest. Vzz is the tensor's principal value of largest size. A coupling is the size of eQVzz/h, for the isotope's tabulated quadrupole moment Q (Stone, IAEA, INDC(NDS)-0833, 2021). A site's number counts its element's sites in the structure's order.", "The gradients are those of the magnetic state, whose order, uneven filling of the orbitals or slight distortion can give a site a gradient or an asymmetry that the structure's symmetry forbids. Where it makes a site's atoms differ, the largest is given. An NQR line leaves out the hyperfine field of that order, which would split it.", "The remaining notes are on the crystal's structure and ground state.", "In our tests on ten oxides and oxychlorides of divalent Cu, the gap in r²SCAN with a U missed measured ones by 0.4 eV on average, and was from 1.0 too narrow to 0.4 too wide.", "r²SCAN+U can choose the wrong magnetic order, or give one to a crystal that really has none."], "caution": "The crystal's structure or ground state is in some doubt; see the notes after the results.", "values": {"sites": {"Ba": {"Vzz_1e21_V_per_m2": 12.8, "asymmetry": 0.04, "isotope": "137Ba", "quadrupole_coupling_size_MHz": 72.9, "highest_NQR_line_MHz": 36.5}, "Sr": {"Vzz_1e21_V_per_m2": 6.61, "asymmetry": 0.61, "isotope": "87Sr", "quadrupole_coupling_size_MHz": 48.7, "highest_NQR_line_MHz": 7.87}, "Y1": {"Vzz_1e21_V_per_m2": -3.54, "asymmetry": 0.3}, "Y2": {"Vzz_1e21_V_per_m2": -3.03, "asymmetry": 0.68}, "Y3": {"Vzz_1e21_V_per_m2": -2.29, "asymmetry": 0.05}, "Y4": {"Vzz_1e21_V_per_m2": -3.22, "asymmetry": 0.26}, "Cu1": {"Vzz_1e21_V_per_m2": -13.7, "asymmetry": 0.04, "Vzz_axis": "at 82° to its shortest bond (to O)", "isotope": "63Cu", "quadrupole_coupling_size_MHz": 73.0, "highest_NQR_line_MHz": 36.5}, "Cu2": {"Vzz_1e21_V_per_m2": -13.4, "asymmetry": 0.01, "Vzz_axis": "at 83° to its shortest bond (to O)", "isotope": "63Cu", "quadrupole_coupling_size_MHz": 71.2, "highest_NQR_line_MHz": 35.6}, "O1": {"Vzz_1e21_V_per_m2": -2.03, "asymmetry": 0.33, "isotope": "17O", "quadrupole_coupling_size_MHz": 1.25, "highest_NQR_line_MHz": 0.368}, "O2": {"Vzz_1e21_V_per_m2": 1.6, "asymmetry": 0.35, "isotope": "17O", "quadrupole_coupling_size_MHz": 0.989, "highest_NQR_line_MHz": 0.29}, "O3": {"Vzz_1e21_V_per_m2": 4.68, "asymmetry": 0.35, "isotope": "17O", "quadrupole_coupling_size_MHz": 2.9, "highest_NQR_line_MHz": 0.849}, "O4": {"Vzz_1e21_V_per_m2": 4.44, "asymmetry": 0.45, "isotope": "17O", "quadrupole_coupling_size_MHz": 2.75, "highest_NQR_line_MHz": 0.796}, "O5": {"Vzz_1e21_V_per_m2": 4.38, "asymmetry": 0.47, "isotope": "17O", "quadrupole_coupling_size_MHz": 2.71, "highest_NQR_line_MHz": 0.783}, "O6": {"Vzz_1e21_V_per_m2": 4.34, "asymmetry": 0.45, "isotope": "17O", "quadrupole_coupling_size_MHz": 2.68, "highest_NQR_line_MHz": 0.776}}}, "structure": {"cell": {"a": 5.636, "b": 7.129, "c": 12.082}, "sites": [["Ba", "2a", 0, 0.182, 0], ["Sr", "2b", 0.5, 0.3305, 0.1851], ["Y", "2a", 0, 0.3551, 0.668], ["Y", "2a", 0, 0.3644, 0.3815], ["Y", "2b", 0.5, 0.1336, 0.8059], ["Y", "2b", 0.5, 0.1455, 0.5207], ["Cu", "2a", 0, 0.0356, 0.2538], ["Cu", "2b", 0.5, 0.4664, 0.9327], ["O", "2a", 0, 0.3282, 0.1929], ["O", "2b", 0.5, 0.1735, 0.9986], ["O", "4c", 0.2427, 0.0866, 0.6618], ["O", "4c", 0.2474, 0.1062, 0.366], ["O", "4c", 0.2578, 0.3998, 0.8187], ["O", "4c", 0.258, 0.4172, 0.5276]], "relaxed_in": "r²SCAN+U (U = 3 eV on Cu)", "starting_structure": "a calculated one from the Materials Project"}, "ground_state": {"method": "r²SCAN+U", "program": "dft", "energy_above_hull_meV_per_atom": 18, "magnetic_order": "antiferromagnetic"}, "notes_on_the_results": {"notes": ["By Löwdin's projections, Cu1's d orbitals hold 9.31 electrons, and dxy + dx²−y² − (dxz + dyz)/2 − dz² is −0.57, with z along the axis of Vzz; Cu2's d orbitals hold 9.31 electrons, and dxy + dx²−y² − (dxz + dyz)/2 − dz² is −0.57, with z along the axis of Vzz. These counts move charge from anions to cations, so they compare only between sites with like neighbours, and to about 0.03 electron. A positive imbalance makes Vzz more positive, but uneven p orbitals, which aren't counted, often outweigh it.", "The remaining notes are on the crystal's structure and ground state.", "The electrons with a U may settle in several states, and this is the lowest that a search found in this cell."]}, "run_times": {"this_property": ["r²SCAN+U single point with electric field gradients (72 atoms, 48 k-points, spin-polarised): 6.0 min on 16 vCPUs (AMD EPYC).", "r²SCAN+U single point (72 atoms, 48 k-points, spin-polarised): 6.0 min on 16 vCPUs (AMD EPYC).", "Together these used 3.2 vCPU-hours."]}}